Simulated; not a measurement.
{"formula": "Ni7AlSb2P2", "space_group": "I4/mmm", "property": "orbital make-up of the electronic states", "method": {"name": "r²SCAN, with Löwdin's projections of the states", "program": "our DFT code", "known_error": "In our tests on 61 crystals, our DFT code and VASP agreed within 0.05 eV on a centre and 1 point on a share nine times in ten, but another choice of orbitals often changes a share by 10 to 60% of itself, and typically moves a centre by 0.1 eV, or by 0.3 for an early metal's d and 0.7 for a metal's p."}, "notes": ["Our DFT code projects the states on free atoms' orbitals, made orthogonal by Löwdin's method, and our own script averages over energy, so counts and shares are approximate.", "A shell's centre is the mean energy of the middle 80% of its filled states, over all its element's atoms, and its marks are the means around their 10% and 90% points. Its count includes its share of the bonds, so a formally empty shell has one too.", "Energies are from the Fermi level, and states are counted down to −12 eV, or −17 for Al 3p, Sb 5s, Sb 5p and P 3p. A shell may have gaps between its marks, so its centre is a mean and needn't be a level. Weight in a distant band can pull a mark far out, and the centre too.", "Densities of states are of both spins, and are converged to about 5%, except beside narrow peaks and in dips. Those at the Fermi level are averaged over about 0.1 eV, so beside a steep edge they take in its tail.", "The rest of the states lies in shells that aren't named, such as most elements' outer s, or in no orbital, as between the atoms. Most metals' empty p shells aren't projected on, so their neighbours' counts and shares take in part of that weight.", "These states are calculated without spin–orbit coupling, which would split Sb 5p."], "values": {"filled_shells": {"Ni 3d": {"electrons_per_atom": 8.9, "centre_eV": -2.21, "lower_mark_eV": -4.1, "upper_mark_eV": -0.9}, "Al 3p": {"electrons_per_atom": 2.5, "centre_eV": -4.04, "lower_mark_eV": -6.9, "upper_mark_eV": -1.4}, "Sb 5s": {"electrons_per_atom": 1.8, "centre_eV": -9.59, "lower_mark_eV": -12.1, "upper_mark_eV": -3.9}, "Sb 5p": {"electrons_per_atom": 3.3, "centre_eV": -3.81, "lower_mark_eV": null, "upper_mark_eV": -1.0}, "P 3p": {"electrons_per_atom": 3.7, "centre_eV": -4.13, "lower_mark_eV": -6.1, "upper_mark_eV": -1.0}}, "states_at_the_fermi_level_per_eV_per_atom": 0.27, "mean_states_per_eV_per_atom_in_ranges_from_the_fermi_level": {"−1.5 to 0 eV": 1.12, "−0.3 to 0 eV": 0.32, "0 to 0.3 eV": 0.32, "0 to 1.5 eV": 0.41}, "shares_at_the_fermi_level_percent": {"Ni 3d": 51, "Sb 5p": 19, "P 3p": 13, "Sb 5s": 4, "Al 3p": 3, "the rest": 10}, "states_at_the_fermi_level_per_eV_per_atom_of_its_element": {"Ni 3d": 0.24, "Al 3p": 0.091, "Sb 5s": 0.06, "Sb 5p": 0.31, "P 3p": 0.22}}, "structure": {"cell": {"a": 3.564, "c": 27.24}, "sites": [["Ni", "2a", 0, 0, 0], ["Ni", "4e", 0, 0, 0.1924], ["Ni", "8g", 0, 0.5, 0.0654], ["Al", "2b", 0, 0, 0.5], ["Sb", "4e", 0, 0, 0.2894], ["P", "4e", 0, 0, 0.1118]], "relaxed_in": "r²SCAN", "starting_structure": "a calculated one from the Alexandria database"}, "ground_state": {"method": "r²SCAN", "program": "our DFT code", "energy_above_hull_meV_per_atom": 89, "magnetic_order": "none"}, "notes_on_the_results": {"notes": ["Part of Sb 5p lies far down, among the s bands, which pull its lower mark down to −7.6 eV, so that isn't given as a value.", "Within 1.5 eV of the Fermi level the density of states, per eV and atom and averaged over about 0.1 eV, is highest (1.82) at −1.15 eV. Within 1.5 eV of the Fermi level it is lowest (0.27) at the Fermi level."]}, "run_times": {"this_property": ["Our DFT code, r²SCAN single point with density of states (12 atoms, 10×10×10 k-mesh, 19×19×19 k-mesh for the density of states): 92 s on 16 vCPUs (Intel Xeon)."]}}